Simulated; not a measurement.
{"reaction": "Zr(MeCp)(OEt)3 → Zr(MeCp)(OEt)2 + OEt", "what": "Loss of OEt from triethoxo(methylcyclopentadienyl)zirconium as a radical, in the gas", "ligands": {"MeCp": "methylcyclopentadienyl", "OEt": "ethoxo"}, "about": "Each species is calculated as one uncharged molecule in vacuum, in its lowest form found, whatever its form in a real solid, liquid or vapour. Molecules are chosen to fill series, and some have never been made.", "series": ["Loss of OEt from M(MeCp)(OEt)3 as a radical, in the gas", "Loss of X from Zr(MeCp)X3 as a radical, in the gas", "Loss of OEt from Zr(OEt)3Z as a radical, in the gas"], "method": {"program": "The DFT code, in Gaussian basis sets, with all electrons and scalar relativity (X2C).", "structures": "Shapes, conformers and spins were searched with the learned potential OrbMol-v2. The lowest few of each spin were then relaxed in PBE0-D3(BJ), which also gave the harmonic vibrations. That used x2c-TZVPPall on C and H, and the energies' basis on other atoms.", "energies": "Single points on those structures, each with a search for lower electronic states, in x2c-TZVPPall (quadruple zeta from K on) with added diffuse functions, and with no counterpoise correction. Open shells are unrestricted, and so is a singlet where that lowers it. Each species has the spin that is lowest in ωB97M-V, which is the main method. ωB97M(2) is a double hybrid. Its second-order term can fail badly for a partly filled d shell, above all in the first row.", "CCSD(T)": "On restricted Hartree–Fock orbitals, in x2c-TZVPPall, plus MP2's change on going to x2c-QZVPPall with added diffuse functions. Hf to Hg instead have cc-pwCVTZ-PP and cc-pwCVQZ-PP, with core potentials. The valence is correlated, with any shells just under it, and the rest is frozen. It isn't extrapolated to a complete basis.", "thermal_terms": "An ideal gas at 1 bar, of rigid rotors with PBE0-D3(BJ)'s unscaled harmonic vibrations. The entropy of modes under about 100 cm⁻¹ is damped by Grimme's formula. Only one conformer counts, so entropies and free energies of floppy molecules are rough. All the methods share these terms, and the spin–orbit shift.", "charges_and_bond_orders": "Intrinsic charges and spin populations come from the DFT code's own form of intrinsic atomic orbitals, and bond orders are Wiberg–Mayer indices in similar orbitals.", "spin_orbit_coupling": "Its shift is that of self-consistent two-component PBE0, in a triple-zeta basis with spin–orbit core potentials on heavy atoms. A light degenerate radical has its first-order lowering instead, and a free F, Cl or Br atom has its hydride's shift plus that lowering (an atom's from the DFT code's built-in PBE atom)."}, "check_against_measurements": "This reaction counts as unchecked, as the check had too few cases like it. On 30 measured transition metals' bond enthalpies (nearly all to F, Cl or methyl, and none of them to Zr or Hf), ωB97M-V is off by a mean of 18 kJ/mol (4.8%), and passes the marks that were set beforehand.", "check_of_the_search": "Of 139 random reactions that were searched again, with 2.5 times the effort and other random starts, 0 of 263 species and 2 of 32 saddles came out over 4 kJ/mol lower. The largest fall in a barrier was 41 kJ/mol (13%). The reaction enthalpies moved by a mean of 0.1 kJ/mol (0.04%). That leaves out 1 whose repeat hadn't ended.", "products_less_reactants": {"enthalpy_at_298_K_kJ_per_mol": {"ωB97M-V": 442.4, "PBE0-D3(BJ)": 424.2, "r²SCAN-D4": 423.5, "ωB97M(2)": 448.2, "CCSD(T)": 452.2}, "agreement": "The 5 values agree on its sign. They span 29 kJ/mol, or 6% of ωB97M-V's.", "its_parts_kJ_per_mol": {"ωB97M-V electronic energy": 456.5, "spin–orbit shift": -0.1, "PBE0-D3(BJ) zero-point energy": -15.7, "heating to 298 K": 1.7}, "PBE0-D3(BJ)_entropy_at_298_K_J_per_mol_K": 200, "ωB97M-V_Gibbs_energy_at_1_bar_kJ_per_mol": {"298 K": 383, "500 K": 340, "700 K": 298}, "D3(BJ)_dispersion's_part_of_PBE0's_value_kJ_per_mol": 18.9}, "the_broken_bond_in_PBE0-D3(BJ)": {"ligand": "OEt", "distances_Å": {"Zr–O": 1.939}, "bond_order": 0.96, "relaxed_force_constant_N_per_m": 317, "ligand's_intrinsic_charge_e": -0.38, "ligand's_Bader_charge_e": -0.66, "electronic_energy_to_part_the_unrelaxed_fragments_kJ_per_mol": 478, "their_relaxation_afterwards_kJ_per_mol": {"the rest": -34, "the ligand": -5}}, "ceilings_on_the_rate": {"method": "A rough ceiling, as no path was searched: the equilibrium constant, times the rate at which the two products would rejoin if every collision of hard spheres 5 Å across did so, and at most kT/h. A barrier to rejoining, a change of spin or the need to line up makes the real rate lower, perhaps by powers of ten. It's the forward rate alone, in the high-pressure limit, so a small molecule at a reactor's pressure can be far slower, and a surface far faster. The rates aren't checked against measurements, and an error of 10 kJ/mol changes one 8-fold at 300 °C. The methods share their entropies, whose error can be tenfold too, and isn't in the spread.", "200 °C": {"log10_of_the_rate_per_s": {"ωB97M-V": -28.4, "PBE0-D3(BJ)": -26.4, "r²SCAN-D4": -26.3, "ωB97M(2)": -29.1, "CCSD(T)": -29.5}, "spread_across_methods_in_powers_of_ten": 3.2, "in_ωB97M-V": {"set_by": "the products' parting", "ΔH_kJ_per_mol": 441, "log10_of_the_prefactor_of_exp(−ΔH/RT)_per_s": 20.3}}, "300 °C": {"log10_of_the_rate_per_s": {"ωB97M-V": -19.9, "PBE0-D3(BJ)": -18.2, "r²SCAN-D4": -18.1, "ωB97M(2)": -20.4, "CCSD(T)": -20.8}, "spread_across_methods_in_powers_of_ten": 2.6, "in_ωB97M-V": {"set_by": "the products' parting", "ΔH_kJ_per_mol": 441, "log10_of_the_prefactor_of_exp(−ΔH/RT)_per_s": 20.3}}, "400 °C": {"log10_of_the_rate_per_s": {"ωB97M-V": -13.9, "PBE0-D3(BJ)": -12.4, "r²SCAN-D4": -12.4, "ωB97M(2)": -14.3, "CCSD(T)": -14.6}, "spread_across_methods_in_powers_of_ten": 2.2, "in_ωB97M-V": {"set_by": "the products' parting", "ΔH_kJ_per_mol": 440, "log10_of_the_prefactor_of_exp(−ΔH/RT)_per_s": 20.2}}}, "species": [{"species": "Zr(MeCp)(OEt)3", "name": "triethoxo(methylcyclopentadienyl)zirconium", "formula": "C12H22O3Zr", "spin": "singlet", "starts_relaxed": {"by the learned potential": 48, "by DFT, until clearly higher": 2}, "in_PBE0-D3(BJ)": {"bonds_to_the_centre": [{"ligand": "MeCp", "count": 1, "binds": "by 5 of its 5 possible donor atoms", "distances_Å": {"Zr–C": [2.532, 2.536, 2.536, 2.537, 2.56]}, "sum_of_those_bonds'_orders": 1.02, "ligand's_intrinsic_charge_e": -0.38}, {"ligand": "OEt", "count": 3, "distances_Å": {"Zr–O": 1.934}, "bond_order": 0.96, "relaxed_force_constant_N_per_m": 339, "ligand's_intrinsic_charge_e": -0.38}], "angles_degrees": {"MeCp–Zr–O": [112, 113, 114], "O–Zr–O": [106]}, "centre's_charge_e": {"intrinsic": 1.51, "Bader": 2.5}, "dipole_moment_D": 1.32, "highest_filled_level_eV": -6.64, "orbital_gap_eV": 6.41, "zero_point_energy_kJ_per_mol": 845.0, "entropy_at_298_K_J_per_mol_K": 638, "strongest_harmonic_infrared_bands_[cm⁻¹,km/mol]": [[1193, 1261], [1233, 143], [2981, 178], [3024, 137], [3120, 150]], "atoms_Å": "Zr 0.000 0.000 0.000; C 1.010 2.130 -0.938; C 1.745 1.081 -1.530; C 1.806 0.752 -2.982; C 2.447 0.429 -0.490; C 2.170 1.093 0.727; C 1.279 2.143 0.451; H 0.353 2.810 -1.462; H 2.560 1.366 -3.483; H 2.073 -0.293 -3.141; H 0.851 0.934 -3.475; H 3.094 -0.428 -0.613; H 2.548 0.818 1.700; H 0.847 2.820 1.174; C 0.761 -3.137 -2.281; C -0.318 -2.101 -2.520; O -0.378 -1.176 -1.488; H 1.743 -2.662 -2.216; H 0.580 -3.666 -1.344; H 0.786 -3.867 -3.093; H -0.133 -1.585 -3.471; H -1.292 -2.597 -2.614; C 1.537 -3.160 1.908; C 0.967 -1.880 2.483; O 0.265 -1.158 1.529; H 2.076 -3.724 2.672; H 2.228 -2.939 1.091; H 0.737 -3.789 1.514; H 1.781 -1.264 2.894; H 0.297 -2.114 3.319; C -3.194 2.242 -0.980; C -2.442 2.111 0.328; O -1.637 0.979 0.343; H -2.496 2.329 -1.817; H -3.817 1.363 -1.151; H -3.834 3.127 -0.972; H -1.829 3.008 0.495; H -3.153 2.055 1.161"}}, {"species": "Zr(MeCp)(OEt)2", "name": "diethoxo(methylcyclopentadienyl)zirconium", "formula": "C10H17O2Zr", "spin": "doublet", "⟨S²⟩_in_ωB97M-V": 0.752, "starts_relaxed": {"by the learned potential": 48, "by DFT, until clearly higher": 2}, "in_PBE0-D3(BJ)": {"bonds_to_the_centre": [{"ligand": "MeCp", "count": 1, "binds": "by 5 of its 5 possible donor atoms", "distances_Å": {"Zr–C": [2.489, 2.491, 2.498, 2.535, 2.552]}, "sum_of_those_bonds'_orders": 1.15, "ligand's_intrinsic_charge_e": -0.4}, {"ligand": "OEt", "count": 2, "distances_Å": {"Zr–O": 1.928}, "bond_order": 1.01, "relaxed_force_constant_N_per_m": 360, "ligand's_intrinsic_charge_e": -0.36}], "angles_degrees": {"MeCp–Zr–O": [120, 125], "O–Zr–O": [115]}, "centre's_charge_e": {"intrinsic": 1.13, "Bader": 1.96}, "centre's_intrinsic_spin_population": 1.0, "dipole_moment_D": 0.38, "highest_filled_level_eV": -4.14, "orbital_gap_eV": 3.18, "zero_point_energy_kJ_per_mol": 660.1, "entropy_at_298_K_J_per_mol_K": 558, "strongest_harmonic_infrared_bands_[cm⁻¹,km/mol]": [[532, 94], [1197, 778], [1220, 195], [3005, 194], [3124, 140]], "atoms_Å": "Zr 0.000 0.000 0.000; C 2.450 0.621 -0.182; C 1.745 1.798 -0.489; C 1.758 2.532 -1.787; C 1.027 2.174 0.676; C 1.325 1.247 1.701; C 2.184 0.263 1.164; H 3.068 0.065 -0.872; H 0.804 3.028 -1.973; H 1.957 1.861 -2.624; H 2.535 3.301 -1.789; H 0.403 3.051 0.768; H 0.924 1.261 2.703; H 2.608 -0.576 1.694; C -1.996 -0.031 3.484; C -2.416 -0.646 2.166; O -1.465 -0.442 1.173; H -2.755 -0.201 4.250; H -1.852 1.046 3.375; H -1.057 -0.470 3.828; H -3.372 -0.215 1.841; H -2.579 -1.723 2.291; C 1.416 -1.426 -3.463; C -0.028 -1.150 -3.101; O -0.157 -0.705 -1.791; H 2.016 -0.518 -3.380; H 1.494 -1.794 -4.489; H 1.840 -2.178 -2.794; H -0.624 -2.062 -3.232; H -0.445 -0.397 -3.781"}}, {"species": "OEt", "name": "ethoxyl radical", "formula": "C2H5O", "smiles": "CC[O]", "spin": "doublet", "⟨S²⟩_in_ωB97M-V": 0.754}], "run_times": ["search over shapes, conformers and spins, with the learned potential OrbMol-v2, 3 runs (8 to 38 atoms): 22 to 571 s each on 4 vCPUs (AMD EPYC).", "PBE0-D3(BJ) relaxations and vibrations, in the DFT code, 2 runs (30 to 38 atoms): 816 to 960 s each on 16 vCPUs (AMD EPYC).", "single points in four functionals, with PBE0's charges and bond orders, in the DFT code, 2 runs (30 to 38 atoms): 367 to 569 s each on 16 vCPUs (AMD EPYC).", "PBE0-D3(BJ) relaxations and vibrations, in the DFT code (8 atoms): 45 s on 4 vCPUs (AMD EPYC).", "single points in four functionals, with PBE0's charges and bond orders, in the DFT code (8 atoms): 31 s on 4 vCPUs (AMD EPYC).", "PBE0 single points without and with spin–orbit coupling, in the DFT code (38 atoms): 48 s on 16 vCPUs (Intel Xeon).", "CCSD(T) in a triple-zeta basis, and MP2 in a quadruple-zeta one, in the DFT code, 2 runs (30 to 38 atoms): 120 to 211 s each on one H200.", "PBE0 single points without and with spin–orbit coupling, in the DFT code (30 atoms): 427 s on 8 vCPUs (AMD EPYC).", "PBE0 single points without and with spin–orbit coupling, in the DFT code (8 atoms): 19 s on 4 vCPUs (AMD EPYC).", "CCSD(T) in a triple-zeta basis, and MP2 in a quadruple-zeta one, in the DFT code (8 atoms): 27 s on 8 vCPUs (AMD EPYC).", "PBE0-D3(BJ) single points of the two unrelaxed fragments, in the DFT code (30 atoms): 27 s on 16 vCPUs (Intel Xeon)."]}